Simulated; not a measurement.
{"material": "amorphous SiO₂/largely crystalline HfO₂ with an oxide layer of 75% Dy and 25% Ta", "family": "dipole layers between amorphous silica and largely crystalline hafnia", "design": {"dopant": "Dy", "codopant": "Ta", "share": 25}, "added_cations_1e14_per_cm2": {"Dy": 5.44, "Ta": 1.81}, "method": "Learned potentials made this structure. NEP89 quenched the two films, and PET-MAD relaxed them, and then, with every mass set to 25 u, melted the middle of the stack at 5000 K, held it at 3200 K for 4.5 ps, cooled it to 1400 K in 9 ps and then to 100 K, and relaxed it. r²SCAN in our DFT code at 500 eV (PAW, Γ point, dipole correction) then relaxed it for up to 12 steps, towards 0.12 eV/Å. Atoms tagged 0 stayed where the potentials put them, and those tagged 2 moved as one body. The undoped stacks' and crystalline oxides' values were calculated beforehand in our DFT code, with the same PAW files. A threshold shift is the vacuum step of a blank, which is the same stack with a layer of HfO₂, less this stack's. The learned potential is poor for open 4f shells, so it melted Y in place of Dy, and only the DFT relaxation tells the two apart. There Dy is trivalent, with its 4f electrons held in the core, so their levels are left out of the gap.", "check_against_measurements": "This method missed its check: for six elements, differences between mean shifts were 0.32 V off, where 0.25 was allowed and predicting no change gives 0.44. That supports a large change's direction, and not its size. The other quantities are unchecked. Measured with Dy alone, in other stacks: about −0.25 V from a 1 nm cap, of which an unknown share reached the interface (Van Elshocht et al., Journal of Vacuum Science and Technology B 27, 209, 2009).", "limits": "There is no silicon channel, gate metal or fixed charge, and the layer was put at the interface by hand. The potentials have no explicit long-range electrostatics. PET-MAD's energies favour large dipoles more than r²SCAN's do, so it probably exaggerates differences between layers. The slab's free faces can set its gap. The melt's height is fixed by an assumed volume for each oxide, which the added thickness mostly repeats.", "note": "This is one small glass. Its step scatters from glass to glass by 0.6 to 1.2 V, depending on the layer, so only the mean of many is a prediction. A state's shares are as our DFT code divides it among the atoms, and another division would give other shares.", "caution": "Some of these results are doubtful; see the notes after them.", "zero_of_the_shifts": "The blank only adds HfO₂ to HfO₂, which should shift nothing, yet its vacuum step lies 0.26 ± 0.05 V from that of the stack with no layer, for an unknown cause. So the zero of these shifts is unsure by about that much, and those from the blank were mostly more negative than the measured ones.", "threshold_shift_of_all_cells_V": {"mean": -0.302, "standard_error": 0.072, "cells": 127, "mean_from_the_stack_with_no_layer": -0.039}, "r2SCAN": {"vacuum_step_hafnia_less_silica_eV": -0.337, "slab_gap_eV": 4.101, "highest_filled_state_shares": {"O": 0.95, "Si": 0.0, "Hf": 0.05, "Dy": 0.0, "Ta": 0.0}, "lowest_empty_state_shares": {"O": 0.4, "Si": 0.01, "Hf": 0.09, "Dy": 0.04, "Ta": 0.46}, "threshold_shift_V": -1.34, "largest_force_left_eV_per_angstrom": 0.073, "dopants": {"Dy": {"effective_coordination_number": 5.27, "oxygen_bond_angstrom": 2.259, "share_of_its_oxygens_on_Si": 0.5, "share_of_its_oxygens_on_Hf": 0.38}, "Ta": {"effective_coordination_number": 4.78, "oxygen_bond_angstrom": 1.922, "share_of_its_oxygens_on_Si": 0.11, "share_of_its_oxygens_on_Hf": 0.56}}, "Si_O_Si_bridges": 43, "oxygens_on_one_Si": 10, "O_O_bonds": 0}, "structure_from_the_learned_potentials": {"cell_angstrom": [10.5, 10.5, 29.0], "elements": "O O O O Si O O Si Si Si O O Si O O O O Si Si O O O O O Si Si O Si O O O O O Si Si Si O Si Si Si Si O O O O O O Si O O O O O O O O O O Si Si Si O O Si O O Si O O O Si O O O Hf O O Hf O O O Hf O O Hf O Hf Hf O O O O Hf Hf Hf O O O Hf Hf O O O O O O O Hf Hf Hf Hf O O Hf Hf O O O O Hf O O Hf Hf O Hf O Hf O O O Hf O O O O O O Hf O O O O O O O Dy Ta O Dy Dy O O O O O Ta Dy O Dy O O O Dy O O", "tags": "0100101111100111011011101001101010000000011100100110101000010000011011102121121212222122211211122112222222111111122211111211211212121212222212111111111111111111111111", "positions_angstrom": [[6.782, 2.084, 7.246], [10.339, 8.044, 9.917], [2.41, 1.189, 8.044], [6.141, 0.869, 5.007], [0.96, 7.274, 10.86], [6.708, 7.78, 6.275], [7.814, 8.026, 10.681], [0.708, 2.416, 11.155], [10.31, 4.937, 9.557], [6.952, 8.988, 11.828], [7.431, 8.273, 13.223], [4.824, 8.987, 5.128], [7.979, 6.825, 6.693], [9.03, 1.006, 10.003], [4.698, 5.687, 10.07], [0.992, 5.751, 10.313], [10.348, 5.186, 7.928], [2.318, 0.525, 9.499], [8.871, 7.446, 9.567], [9.706, 1.882, 7.649], [3.531, 1.104, 10.469], [7.512, 10.496, 11.776], [8.956, 5.847, 10.057], [5.014, 4.557, 7.444], [7.589, 1.206, 10.716], [10.426, 5.354, 6.313], [1.465, 5.712, 5.861], [7.427, 3.79, 12.532], [2.17, 9.457, 9.071], [2.702, 5.34, 8.139], [10.264, 3.473, 10.234], [10.083, 3.88, 5.757], [1.828, 10.26, 16.074], [9.359, 0.531, 8.483], [7.016, 2.098, 5.634], [4.957, 0.007, 5.735], [5.346, 5.989, 5.185], [6.513, 0.741, 8.103], [1.21, 9.049, 7.767], [5.143, 7.518, 5.795], [9.977, 2.309, 6.102], [1.567, 9.495, 13.258], [5.382, 1.99, 16.434], [0.095, 7.334, 12.321], [9.336, 6.486, 5.818], [7.905, 10.429, 8.122], [4.586, 3.55, 11.715], [2.366, 6.455, 7.012], [0.948, 1.643, 5.768], [5.412, 8.896, 11.542], [6.326, 1.131, 9.67], [7.331, 5.355, 6.882], [6.583, 5.137, 11.911], [8.602, 1.874, 5.294], [3.912, 3.365, 9.251], [1.222, 7.476, 7.557], [6.362, 3.542, 5.233], [3.753, 7.246, 6.658], [2.174, 0.802, 6.448], [4.931, 5.171, 11.64], [5.979, 4.816, 6.163], [10.334, 9.829, 8.042], [5.356, 10.391, 7.332], [4.13, 4.898, 8.76], [1.809, 9.721, 6.419], [2.378, 7.825, 11.157], [3.582, 2.752, 10.689], [3.577, 0.885, 5.627], [0.978, 1.083, 10.209], [2.134, 3.219, 11.196], [0.704, 8.172, 13.646], [8.545, 7.534, 8.013], [7.585, 5.594, 22.167], [2.723, 7.444, 17.178], [2.333, 6.713, 22.463], [2.101, 6.992, 20.13], [3.845, 2.096, 18.275], [9.335, 1.461, 22.465], [6.391, 9.672, 19.371], [7.583, 8.12, 21.975], [9.353, 1.676, 20.327], [4.083, 4.129, 23.563], [4.075, 2.873, 21.98], [5.833, 8.086, 23.926], [2.333, 1.464, 22.465], [9.387, 6.902, 20.362], [5.835, 6.712, 22.458], [4.082, 9.378, 23.561], [2.336, 5.279, 23.993], [5.301, 6.695, 16.962], [6.183, 9.672, 16.718], [0.58, 8.119, 21.977], [7.521, 8.237, 19.891], [2.23, 0.719, 17.811], [4.05, 3.215, 19.966], [5.836, 5.277, 23.987], [0.581, 2.87, 21.982], [5.988, 6.867, 20.232], [6.054, 5.709, 18.6], [5.834, 1.462, 22.463], [9.334, 2.834, 23.935], [2.331, 8.086, 23.933], [5.833, 0.026, 23.99], [2.334, 0.028, 23.991], [4.083, 0.347, 22.171], [7.583, 2.87, 21.979], [5.747, 1.7, 20.163], [9.279, 5.588, 18.782], [7.571, 2.976, 19.833], [0.627, 3.067, 19.873], [0.512, 8.229, 19.893], [0.259, 7.055, 18.18], [4.42, 3.931, 15.055], [0.583, 9.375, 23.562], [7.584, 9.374, 23.56], [9.334, 0.024, 23.992], [7.764, 6.993, 18.29], [3.98, 1.159, 13.816], [2.438, 4.87, 16.49], [9.422, 0.463, 18.557], [0.473, 4.564, 18.329], [7.584, 0.345, 22.173], [4.504, 8.493, 16.76], [5.705, 0.633, 18.269], [9.333, 8.083, 23.929], [2.124, 5.799, 18.424], [4.183, 4.654, 18.257], [7.585, 4.128, 23.56], [7.557, 2.645, 11.416], [9.332, 5.277, 23.989], [5.88, 4.192, 20.063], [0.584, 4.126, 23.566], [2.282, 1.76, 20.308], [5.832, 2.837, 23.931], [9.3, 9.89, 16.855], [0.584, 0.343, 22.172], [0.586, 5.592, 22.173], [2.332, 2.837, 23.937], [9.335, 6.711, 22.46], [4.075, 8.122, 21.977], [7.667, 1.516, 18.305], [4.082, 5.596, 22.172], [9.283, 4.165, 20.19], [1.687, 7.177, 14.45], [9.238, 9.413, 19.823], [1.034, 9.713, 18.616], [3.698, 8.48, 12.67], [5.545, 1.886, 14.562], [0.452, 1.966, 12.668], [8.486, 6.494, 12.431], [7.834, 9.443, 15.301], [4.275, 8.233, 14.821], [2.329, 4.312, 19.948], [4.228, 6.119, 12.738], [3.913, 10.057, 18.008], [9.921, 8.432, 14.607], [3.665, 3.412, 16.673], [1.822, 1.026, 14.192], [2.353, 2.171, 16.176], [3.535, 6.099, 14.999], [6.584, 3.257, 13.771], [8.769, 4.514, 12.991], [6.831, 0.608, 14.417], [0.725, 8.497, 16.545], [7.638, 4.43, 18.247], [0.459, 1.778, 18.245]]}, "structure_after_r2SCAN": {"cell_angstrom": [10.5, 10.5, 29.0], "elements": "O O O O Si O O Si Si Si O O Si O O O O Si Si O O O O O Si Si O Si O O O O O Si Si Si O Si Si Si Si O O O O O O Si O O O O O O O O O O Si Si Si O O Si O O Si O O O Si O O O Hf O O Hf O O O Hf O O Hf O Hf Hf O O O O Hf Hf Hf O O O Hf Hf O O O O O O O Hf Hf Hf Hf O O Hf Hf O O O O Hf O O Hf Hf O Hf O Hf O O O Hf O O O O O O Hf O O O O O O O Dy Ta O Dy Dy O O O O O Ta Dy O Dy O O O Dy O O", "tags": "0100101111100111011011101001101010000000011100100110101000010000011011102121121212222122211211122112222222111111122211111211211212121212222212111111111111111111111111", "positions_angstrom": [[6.782, 2.084, 7.246], [10.357, 7.921, 9.864], [2.41, 1.189, 8.044], [6.141, 0.869, 5.007], [0.98, 7.088, 10.746], [6.708, 7.78, 6.275], [7.796, 7.892, 10.661], [0.616, 2.283, 11.129], [10.286, 4.831, 9.53], [6.789, 8.841, 11.656], [7.026, 8.072, 13.086], [4.824, 8.987, 5.128], [7.979, 6.825, 6.693], [9.01, 0.978, 10.014], [4.768, 5.626, 10.064], [1.048, 5.58, 10.194], [10.348, 5.186, 7.928], [2.328, 0.48, 9.476], [8.873, 7.334, 9.566], [9.706, 1.882, 7.649], [3.524, 1.069, 10.431], [7.435, 10.324, 11.686], [8.956, 5.738, 10.044], [5.014, 4.557, 7.444], [7.566, 1.131, 10.747], [10.426, 5.354, 6.313], [1.465, 5.712, 5.861], [7.322, 3.656, 12.676], [2.201, 9.422, 9.042], [2.702, 5.34, 8.139], [10.226, 3.366, 10.197], [10.083, 3.88, 5.757], [1.312, 9.825, 15.916], [9.359, 0.531, 8.483], [7.016, 2.098, 5.634], [4.957, 0.007, 5.735], [5.346, 5.989, 5.185], [6.513, 0.741, 8.103], [1.21, 9.049, 7.767], [5.143, 7.518, 5.795], [9.977, 2.309, 6.102], [1.362, 9.118, 13.151], [4.923, 1.611, 16.249], [0.09, 6.958, 12.155], [9.336, 6.486, 5.818], [7.905, 10.429, 8.122], [4.533, 3.458, 11.69], [2.366, 6.455, 7.012], [0.948, 1.643, 5.768], [5.269, 8.82, 11.266], [6.325, 1.15, 9.664], [7.331, 5.355, 6.882], [6.538, 5.004, 11.972], [8.602, 1.874, 5.294], [3.781, 3.386, 9.259], [1.222, 7.476, 7.557], [6.362, 3.542, 5.233], [3.753, 7.246, 6.658], [2.174, 0.802, 6.448], [4.919, 5.065, 11.627], [5.979, 4.816, 6.163], [10.334, 9.829, 8.042], [5.356, 10.391, 7.332], [4.13, 4.898, 8.76], [1.809, 9.721, 6.419], [2.389, 7.668, 11.027], [3.496, 2.705, 10.68], [3.577, 0.885, 5.627], [0.96, 0.991, 10.157], [2.05, 3.067, 11.284], [0.501, 7.804, 13.515], [8.545, 7.534, 8.013], [7.008, 4.998, 21.916], [2.276, 6.971, 17.077], [1.756, 6.117, 22.212], [1.52, 6.426, 19.917], [3.338, 1.625, 18.042], [8.758, 0.865, 22.214], [5.799, 9.082, 19.115], [7.006, 7.524, 21.724], [8.804, 1.114, 20.085], [3.506, 3.533, 23.312], [3.498, 2.276, 21.729], [5.256, 7.489, 23.675], [1.756, 0.868, 22.214], [8.819, 6.331, 20.106], [5.258, 6.115, 22.207], [3.506, 8.782, 23.31], [1.759, 4.683, 23.742], [4.793, 6.131, 16.662], [5.705, 9.234, 16.508], [0.003, 7.523, 21.726], [6.958, 7.671, 19.651], [1.708, 0.24, 17.674], [3.515, 2.701, 19.749], [5.26, 4.681, 23.736], [0.004, 2.274, 21.731], [5.42, 6.297, 19.959], [5.534, 5.148, 18.34], [5.257, 0.866, 22.212], [8.757, 2.238, 23.684], [1.754, 7.49, 23.682], [5.256, -0.57, 23.739], [1.758, -0.568, 23.74], [3.506, -0.249, 21.92], [7.006, 2.273, 21.728], [5.207, 1.138, 19.937], [8.745, 5.037, 18.515], [7.047, 2.424, 19.592], [0.078, 2.531, 19.632], [-0.058, 7.675, 19.661], [-0.276, 6.531, 17.932], [3.951, 3.473, 14.82], [0.006, 8.779, 23.311], [7.007, 8.778, 23.309], [8.757, -0.572, 23.74], [7.214, 6.444, 18.039], [3.676, 0.79, 13.614], [1.981, 4.43, 16.242], [8.912, -0.085, 18.329], [-0.045, 4.032, 18.09], [7.007, -0.251, 21.922], [4.056, 8.01, 16.661], [5.188, 0.137, 18.074], [8.756, 7.487, 23.678], [1.603, 5.279, 18.214], [3.629, 4.17, 18.066], [7.008, 3.532, 23.309], [7.554, 2.513, 11.555], [8.756, 4.681, 23.738], [5.355, 3.63, 19.806], [0.007, 3.53, 23.315], [1.721, 1.174, 20.006], [5.256, 2.241, 23.68], [8.865, 9.368, 16.607], [0.007, -0.253, 21.921], [0.009, 4.996, 21.922], [1.755, 2.24, 23.686], [8.759, 6.115, 22.209], [3.498, 7.526, 21.726], [7.15, 0.96, 18.073], [3.506, 5.0, 21.921], [8.742, 3.617, 19.933], [1.305, 6.814, 14.484], [8.668, 8.842, 19.548], [0.514, 9.199, 18.442], [3.656, 8.33, 12.57], [5.174, 1.66, 14.39], [0.235, 1.753, 12.582], [8.436, 6.42, 12.564], [7.34, 9.132, 15.116], [3.845, 7.894, 14.735], [1.781, 3.756, 19.733], [4.133, 5.989, 12.685], [3.405, 9.591, 17.81], [9.528, 7.943, 14.226], [3.173, 2.957, 16.461], [1.508, 0.646, 14.05], [1.85, 1.737, 16.002], [3.202, 5.712, 14.853], [6.363, 3.064, 13.808], [8.612, 4.427, 13.204], [6.479, 0.384, 14.282], [0.279, 8.0, 16.348], [7.109, 3.864, 17.996], [-0.098, 1.265, 18.002]]}, "notes_on_the_results": {"known_limit": "Where our DFT code holds a lanthanide's 4f shell in the core, it uses pslibrary's PAW files with an added f projector. That projector was set by agreement with VASP, so a repeat in VASP isn't wholly independent. "}, "run_times": ["melt and quench of 2 cells with the learned potential PET-MAD, 64 runs (166 atoms): 2,088 to 6,981 s each on 4 vCPUs (AMD EPYC, Intel Xeon).", "r²SCAN relaxation in our DFT code, 127 runs (166 atoms): 126 to 1,321 s each on 16 vCPUs (AMD EPYC, Intel Xeon).", "HSE06 single point in our DFT code, 4 runs (166 atoms): 553 to 970 s each on 16 vCPUs (AMD EPYC, Intel Xeon)."]}